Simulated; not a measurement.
{"formula": "TlCuPuSe2S", "space_group": "P2_1/m", "property": "Bader charges", "method": {"name": "r²SCAN+rVV10, with Bader's analysis of the density", "program": "our DFT code", "known_error": "In our tests on over 100 crystals, our DFT code's and VASP's mean charges of an element differed by 0.01 e in the median, and by about 0.3 e at most, in perchlorates, where our DFT code's match a calculation with all the electrons."}, "notes": ["Sites are numbered by element in the order of the structure's list, and are given only where an element's atoms differ by 0.05 e or more.", "A Bader charge is not an oxidation state: in a salt it's usually smaller, and in an alloy it also counts how the atoms share the space.", "Our own script averages the atoms' charges, and gives any maximum of the density on a bond between two like atoms of a non-metal or metalloid to those atoms.", "Electrons between the atoms, as in an electride, count as an atom's unless the density has a maximum there.", "The values leave out spin–orbit coupling.", "The remaining notes are on the crystal's structure and ground state.", "A partly filled 5f shell has several states in r²SCAN, and a calculation can end in one that is up to 0.1 eV per atom above the lowest, with another gap and another ranking of the magnetic orders.", "r²SCAN puts the filled 5f levels of plutonium too high and the empty ones too low, which can close a gap.", "r²SCAN+rVV10 can give a metal moments that are too large, or that the real one lacks, and can choose the wrong order."], "caution": "The crystal's structure or ground state is in some doubt; see the notes after the results.", "values": {"mean_charges_e": {"Tl": 0.62, "Cu": 0.38, "Pu": 1.82, "Se": -0.86, "S": -1.11}, "charges_of_unlike_sites_e": {"Se1": -0.94, "Se2": -0.78}, "mean_basin_volumes_Å3": {"Tl": 30.1, "Cu": 13.5, "Pu": 19.5, "Se": 30.4, "S": 29.2}}, "structure": {"cell": {"a": 8.829, "b": 3.982, "c": 9.274, "beta": 106.74}, "sites": [["Tl", "2e", 0.2932, 0.25, 0.2643], ["Cu", "2e", 0.423, 0.25, 0.9113], ["Pu", "2e", 0.8251, 0.25, 0.343], ["Se", "2e", 0.3973, 0.25, 0.6396], ["Se", "2e", 0.7096, 0.25, 0.028], ["S", "2e", 0.9579, 0.25, 0.6467]], "relaxed_in": "r²SCAN+rVV10", "starting_structure": "a calculated one from the Open Quantum Materials Database"}, "ground_state": {"method": "r²SCAN+rVV10", "program": "our DFT code", "energy_above_hull_meV_per_atom": 40, "magnetic_order": "antiferromagnetic", "kind_of_order_is_decided_in_this_method": false}, "notes_on_the_results": {"notes": ["The remaining notes are on the crystal's structure and ground state.", "The crystal's relaxation moved far from the starting structure.", "The ground state's moments on plutonium are the spins alone, without the orbital moments that spin–orbit coupling brings. The real moments on plutonium, and their order, may be quite different, or they may vanish."]}, "run_times": {"this_property": ["Our DFT code, r²SCAN+rVV10 single point with Bader charges (24 atoms, 160 k-points, spin-polarised): 18 min on 32 vCPUs (Intel Xeon)."]}}